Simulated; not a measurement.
{"formula": "SnSbSe4", "space_group": "P2/m", "property": "plasma frequency and Fermi velocity", "method": {"name": "r²SCAN+rVV10", "program": "The DFT code and BoltzTraP2 26.3.1", "known_error": "In our tests on 28 metals, its plasma frequencies missed the measured ones by 13% in the median and were mostly too high, most of all in the magnets Fe and FeSn, at 1.7 and 2.6 times the measured."}, "notes": ["BoltzTraP2 interpolated the bands from 360 irreducible k-points. The sums over the Fermi surface are at 300 K, without spin–orbit coupling. The plasma frequency is Drude's, unscreened. All electrons are taken to have one mean free path λ, which isn't calculated. Correlations that make electrons heavier are left out."], "structure": {"cell": {"a": 6.698, "b": 3.82, "c": 6.251, "beta": 91.13}, "sites": [["Sn", "1a", 0, 0, 0], ["Sb", "1e", 0.5, 0.5, 0], ["Se", "2m", 0.3307, 0, 0.2609], ["Se", "2n", 0.1557, 0.5, 0.7446]], "relaxed_in": "r²SCAN+rVV10", "starting_structure": "a calculated one from the Alexandria database"}, "values": {"plasma_frequency_eV": 2.57, "rms_fermi_velocity_1e5_m_per_s": 4.37, "resistivity_times_mean_free_path_1e-16_ohm_m2": 34.2, "lowest_plasma_frequency_eV": 1.54, "highest_plasma_frequency_eV": 3.16, "resistivity_times_mean_free_path_along_best_axis_1e-16_ohm_m2": 22.4, "resistivity_times_mean_free_path_along_worst_axis_1e-16_ohm_m2": 78.0}, "ground_state": {"method": "r²SCAN+rVV10", "program": "dft", "energy_above_hull_meV_per_atom": 38, "magnetic_order": "none"}, "notes_on_the_results": {"notes": ["The plasma frequency is 3.16 eV along b, 2.74 at 12° from the normal to the bc plane and 1.54 at 12° from c, with a root mean square of 2.57. On their own k-mesh, these sums have 0.35 states per eV and atom at the Fermi level.", "The resistivity times λ is 22.4 × 10⁻¹⁶ Ω m² along b, 33.1 at 16° from the normal to the bc plane and 78.0 at 16° from c, with a harmonic mean of 34.2."]}, "run_times": {"this_property": ["r²SCAN+rVV10 single point with band energies, 3 runs (6 atoms, 280 k-points): from 10 s (bands at 320 k-points) to 14 s (bands at 130 k-points) on 16 vCPUs (Intel Xeon), summing to 35 s.", "BoltzTraP2, band interpolation and Boltzmann transport, 2 runs (6 atoms, 2 bands): 3 s (130 irreducible k-points) and 3 s (360 irreducible k-points) on 4 vCPUs (AMD EPYC).", "Together these used 9.7 vCPU-minutes."]}}